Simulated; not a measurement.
{"formula": "Ca2Ga3Ge", "space_group": "Pmm2", "property": "optical response and colour of a metal", "method": {"name": "r²SCAN", "program": "dft", "known_error": "In our tests on 21 metals, its reflectance near 633 nm missed the measured one by 4 percentage points in the median, but by 19 to 28 in copper, TiN and AuAl₂, and in an earlier test by 38 in VN."}, "notes": ["The spectrum is that of independent particles, without local fields or spin–orbit coupling. The free electrons' damping isn't calculated, but taken as 0.1 eV. The transitions between bands are smeared by 0.1 eV, and their lifetimes, which would smooth peaks and dips, are left out.", "A reflectance is a flat surface's at normal incidence, and the colour is that of its mirror reflection in daylight. They and ε are means over polarisations. The film is free-standing and has that mean ε, and the sunlight is AM1.5G. The sphere is far smaller than the wavelength, and a value for a range is a mean over photon energy. The dip is the lowest clear local minimum from 390 to 750 nm, and its place is only rough.", "The lowest plasmon is taken as the first energy at which ε₁ rises through zero with an ε₂ under 2, or under 5 if that zero is sharp. The strongest peak of energy loss can lie far higher. Over 8 eV ε₁ often grazes zero, so the plasmon can be many eV wide, and another zero could have counted. Its energy hasn't been tested against measurement."], "structure": {"cell": {"a": 4.206, "b": 4.438, "c": 7.265}, "sites": [["Ca", "1a", 0, 0, 0], ["Ca", "1c", 0.5, 0, 0.4953], ["Ga", "1b", 0, 0.5, 0.3366], ["Ga", "1b", 0, 0.5, 0.668], ["Ga", "1d", 0.5, 0.5, 0.8262], ["Ge", "1d", 0.5, 0.5, 0.1613]], "relaxed_in": "r²SCAN", "starting_structure": "a calculated one from the Alexandria database"}, "values": {"unscreened_plasma_energy_of_free_electrons_eV": 3.51, "least_unscreened_plasma_energy_over_polarisations_eV": 3.25, "polarisation_of_plasmon_and_onset": "along b", "lowest_plasmon_eV": 13.46, "interband_onset_eV": 0.62, "reflectance_percent": {"450 nm": 47, "550 nm": 50, "633 nm": 42, "650 nm": 41}, "permittivity_at_633_nm": {"ε1": 21, "ε2": 16}, "dip_in_reflectance": {"wavelength_nm": 410, "reflectance_percent": 41}, "interband_ε2": {"0.5 eV": 10, "0.75 eV": 7.4, "1 eV": 8.3, "1.25 eV": 8.9, "1.5 eV": 6.9, "2 eV": 18, "3 eV": 12, "5 eV": 7.4}, "colour_CIELAB": {"L*": 76, "a*": -9, "b*": 2, "C*": 9}, "sunlight_absorbed_by_an_opaque_piece_percent": 56, "daylight_through_a_10_nm_film_percent": 17, "width_of_hyperbolic_range_eV": 0.0, "absorption_of_a_small_sphere_in_water_um2_per_um3": {"400 to 700 nm": 11, "700 to 1350 nm": 7.5}, "mean_interband_ε2_from_800_to_2500_nm": 8.1}, "ground_state": {"method": "r²SCAN", "program": "dft", "energy_above_hull_meV_per_atom": 3, "magnetic_order": "none"}, "notes_on_the_results": {"notes": ["The free electrons' plasma energy is 3.51 eV (3.4 along a, 3.8 along b and 3.3 along c). The plasmon is given for light polarised along b, where the crystal conducts best. That polarisation's ε₁ first rises through zero at 1.19 eV, but with an ε₂ of 5.5 that is too damped to count as a plasmon. The lowest zero that is sharp, or has little loss, is the plasmon at 13.46 eV.", "Up to 8 eV, the mean ε₂ of the transitions between bands has local peaks of 28 at 2.3 eV and 16 at 3.3 eV. For light polarised along b, the ε₂ of the transitions between bands first reaches 1 at 0.62 eV. A clear window, in which it stays under 1 just above the plasmon, is looked for only where the plasmon lies under 5 eV.", "At 633 nm, by axis, ε is 26 + 19i along a, 5.9 + 3.1i along b and 32 + 25i along c. Depending on the polarisation, it reflects 51% along a, 21% along b and 55% along c, a contrast of 34 points.", "Between 0.5 and 5 eV, a small sphere of it in water absorbs with its most prominent peak at 1.03 eV, where its cross-section for each volume is 9.8 μm² per μm³ and ε is −2.8 + 5.2i for the polarisation that absorbs most. By 5 eV that cross-section has risen further, to 69. The sphere's plasmon needs ε₁ near −3.5 and a small ε₂.", "From 3.23 eV to 5.08 eV, ε₁ is negative for one polarisation and positive for another, and that is the widest of several such stretches. But to count as hyperbolic it has to be larger in size than ε₂ in both, and no such range is 0.05 eV wide. Within that stretch it comes nearest at 3.64 eV, where ε is −6.8 + 14i along a, 6.9 + 9.5i along b and −5.1 + 15i along c."]}, "run_times": {"this_property": ["r²SCAN single point with independent-particle optics (6 atoms, 400 k-points, 49 empty bands, k·p interpolation between the k-points): 25 min on 4 vCPUs (AMD EPYC)."]}}